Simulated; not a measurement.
{"formula": "C4H5N9Zn", "space_group": "P2_1/c", "property": "point defect", "of": {"defect": "C vacancy", "site": ["C", "4e", 0.4578, 0.6633, 0.4025]}, "method": {"name": "r²SCAN+rVV10 supercell at one k-point, searched from several starting structures in PBEsol, corrected for its size, and set against HSE06's band edges", "program": "VASP 6.6.1, with our DFT code for the band edges and the permittivity, and pydefect 0.10.1 for the correction"}, "notes": ["Only the nearest neighbours are listed, so longer bonds may be left out.", "The remaining notes are on the crystal's structure and ground state.", "The gap in r²SCAN+rVV10 is typically 20 to 30% too narrow, by our tests."], "caution": "Some of these results are doubtful; see the notes after them.", "values": {"stable_charges": null, "transition_levels": null, "formation_energy_with_fermi_level_at_valence_band_top_eV": null, "formation_energy_with_fermi_level_in_mid_gap_eV": null}, "structure": {"cell": {"a": 7.669, "b": 13.681, "c": 10.192, "beta": 129.6}, "sites": [["Zn", "4e", 0.0185, 0.1363, 0.4586], ["C", "4e", 0.016, 0.7462, 0.7954], ["C", "4e", 0.2111, 0.6958, 0.8259], ["C", "4e", 0.4375, 0.571, 0.3167], ["C", "4e", 0.4578, 0.6633, 0.4025], ["N", "4e", 0.0784, 0.2287, 0.634], ["N", "4e", 0.0969, 0.1818, 0.3172], ["N", "4e", 0.246, 0.5472, 0.1635], ["N", "4e", 0.2548, 0.2085, 0.2075], ["N", "4e", 0.2819, 0.0418, 0.6305], ["N", "4e", 0.2647, 0.1548, 0.316], ["N", "4e", 0.3088, 0.7383, 0.2748], ["N", "4e", 0.4104, 0.5002, 0.6224], ["N", "4e", 0.4871, 0.0699, 0.7587], ["H", "4e", 0.1506, 0.6304, 0.7458], ["H", "4e", 0.3324, 0.671, 0.9583], ["H", "4e", 0.3954, 0.721, 0.7493], ["H", "4e", 0.3651, 0.1854, 0.0093], ["H", "4e", 0.4034, 0.6481, 0.477]], "relaxed_in": "r²SCAN+rVV10", "starting_structure": "a measured one from the Crystallography Open Database"}, "ground_state": {"method": "r²SCAN+rVV10", "program": "our DFT code", "energy_above_hull_meV_per_atom": 242, "magnetic_order": "none"}, "notes_on_the_results": {"notes": ["Charges from +2 to −2 were calculated, in a supercell of 152 atoms whose images lie 10.2 Å apart. There, at one mean-value k-point, away from Γ, VASP relaxed 17 defect structures with PBEsol, and then, with r²SCAN+rVV10, the best at each charge that the defect held. A relaxation stops, often at its first step in the second functional, once it is predicted to gain under 4 meV more in the first or 8 meV in the second, and that gain is counted. One that runs out of steps may have up to 50 meV left. The size correction (after Kumagai and Oba) uses a static permittivity of 3.1 to 3.7 by axis. Of two sites it is on the one that is lowest at a charge of 0, by 0.07 eV in PBEsol. Its other charges were started only there, and on another site its levels may differ. Of the four sites that C has, only three were calculated.", "The band edges are HSE06's, by our DFT code, 5.6 eV apart. Aligned by the mean electrostatic potential, HSE06's valence-band top lies 0.75 eV below r²SCAN+rVV10's, and its conduction-band bottom 0.57 eV above r²SCAN+rVV10's, whose gap is 4.31 eV with the supercell's settings. Unless it is said below, a deep level stays put while those edges move, so its depth changes by that edge's shift.", "The defect's levels aren't settled, since at a charge of +2 and −1 a run didn't finish or didn't settle.", "The study goes on without counting those runs of the defect, so none of the numbers below is settled. That leaves no calculated state at a charge of +2 and −1, though one there may be stable. It may lie far lower, so any formation energy below may be far too high, and any charge beyond those that were calculated is a guess. The states that are counted give no level in the gap.", "At a charge of 0, one H atom nearby moves 1.4 Å, into the empty site, and then has 1 N at 1.02 Å, while one other H atom moves 1.4 Å, and 4 atoms have between them formed 1 H–N bond of 1.02 Å and 1 C–H bond of 1.08 Å.", "Formation energy, not settled: −0.13 eV with the Fermi level in mid-gap (−0.13 eV at the valence-band top and −0.13 eV at the conduction-band bottom), with a chemical potential, counted from the element at 0 K, of 0.00 eV for C, in equilibrium with elemental C and solid C₃H₆N₆. By these energies the crystal can't form from H₂ and N₂ at 1000 K and 1 bar (−0.71 eV for H and −1.03 eV for N), so, of the growths that its competing phases allow, the one that needs the least of those gases is taken, whether or not it is the best. Where the energy is below zero, the defect would form until it had moved the Fermi level. These energies put the crystal 236 meV per atom above its competing phases of other formulas, so it is taken as level with them, which narrows the chemical potentials' range or fixes them.", "At a charge of +2 and −1 at least one starting structure didn't settle, or rearranged the whole cell, and is left out. It didn't settle on every site, so a lower one may have been missed.", "The remaining notes are on the crystal's structure and ground state.", "Its volume ends 7% smaller than in the measured structure from which it began. The calculation leaves out thermal and zero-point expansion."], "on_the_method": {"known_error": "This sort of defect wasn't checked systematically, but donors' levels deeper than 0.1 eV were 0.4 eV from measured ones on average, and anion vacancies' 0.6 eV; formation energies were 0.5 eV off for Schottky and Frenkel pairs, nearly all in halides, and a like calculation of neutral oxygen vacancies was 0.8 eV off."}}, "run_times": {"this_property": ["Our DFT code, r²SCAN single point, 2 runs (76 atoms): 13 s (12 k-points) and 20 s (48 k-points) on 16 vCPUs (AMD EPYC).", "Our DFT code, r²SCAN single point with band energies, 3 runs (76 atoms): from 16 s (12 k-points, bands at 14 k-points) to 40 s (12 k-points, bands at 74 k-points) on 16 vCPUs (AMD EPYC), summing to 74 s.", "Our DFT code, HSE06 single point (76 atoms, 8 k-points): 3.3 min on 32 vCPUs (AMD EPYC).", "Our DFT code, r²SCAN DFPT Γ-point phonons, permittivity and Born charges with their ground state (76 atoms, 12 k-points, further k-points of its own for the field's response): 4.5 min on 16 vCPUs (AMD EPYC).", "pydefect, finite-size charge corrections, 8 runs: 2 to 4 s each on 4 vCPUs (AMD EPYC), summing to 22 s.", "Its runs, timed or not, include those on the perfect crystal, and any on an element, but not those behind its hull of competing phases."]}}